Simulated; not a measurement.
{"material": "amorphous Mg₀.₉Ge₀.₁O₁.₁ on InGaAs₂", "family": "amorphous insulators on silicon, germanium and other cubic channels", "design": {"channel": "InGaAs2", "host": "Mg", "guest": "Ge", "share": 0.1, "nitrogen": 0}, "what": "one periodic stack of amorphous Mg₀.₉Ge₀.₁O₁.₁ and InGaAs₂(001), with two interfaces", "formula": "Ga24In24Mg76As40Ge8O104", "method": "A stack is periodic, with two abrupt interfaces on InGaAs₂(001), and has no native oxide, interlayer, hydrogen or fixed charge. Both of the channel's faces end in Ga and In. The insulator has just enough extra anions to take the electrons of the faces' cut bonds. The channel is an unstrained, ordered cell of eight atoms, and not a random alloy. The insulator was melted and quenched between the faces by the learned potential PET-MAD, with every mass set to 25 u, under restraints that keep the channel whole, its back bonds free of anions, the anions apart and the film unpolarised. Then r²SCAN relaxed it for up to about eight steps at one k-point, with the channel's inner planes held, and lined up the two sides by the potentials at their atoms. The insulator's edges are medians over 6 cells of the glass alone, which PET-MAD quenched and r²SCAN relaxed. They are from PBE0 with 1/ε∞ of exact exchange, in one snapshot of PET-MAD's zero-point and 300 K vibrations. The channel's edges are HSE06's at r²SCAN's lattice, with the valence edge raised as spin–orbit coupling raises r²SCAN's. The code is our DFT code, but for the channel's lattice and spin–orbit shift and the glass's ε∞, which are VASP's.", "check_against_measurements": {"summary": "This method failed its check, against internal photoemission from one group on 12 channels and photoemission from seven groups on silicon. Between channels, a change in the insulator's conduction edge over the channel's valence edge was 0.68 eV off (root mean square), where 0.5 was allowed and predicting no change gives 0.70. A change of insulator was 0.69 eV off for electrons, against 0.64, and 0.87 for holes, against 0.92. Without silica, both were about twice as far off as predicting no change. Against internal photoemission, the conduction edges of insulators other than silica lay 0.5 eV too low on silicon, on average, and 0.5 eV too high on germanium. Barriers for holes were 0.7 eV too high on average, and Al₂O₃'s and HfO₂'s on silicon 0.9 to 2.3 eV too high. Nine of the alloy channels weren't compared, SiGe among them. The channel's gap, which the barrier for electrons subtracts, is unchecked, as are the density, the permittivity and the bonds.", "properties": {}}, "caveats": ["The potential feels no long-range field, and it sets where the ions near the interface end up, and so the interface's dipole. Melting eight pairs again in r²SCAN moved their mean barriers by up to 0.7 eV, and the standard errors leave that out.", "A stack has a gap if r²SCAN gives it over 0.3 eV at its one k-point. The others are averaged in, and the mean is unsound if they are the majority.", "By our own rule, a cell is partly crystallised if its cations' strongest Bragg peak is over half a perfect crystal's. Glassy ones have 0.15 to 0.4 of it, and some lie between.", "The hybrid's gaps of these glasses can miss those of real films by about 2 eV either way. Silica's is 9.9 eV against a measured 8.9 (Afanas'ev and Stesmans, 2000)."], "this_stack": {"electron_barrier_ev": 1.964, "hole_barrier_ev": 3.257, "r2scan_gap_at_one_k_point_ev": 0.021}, "mean_of_all_stacks": {"electron_barrier_ev": 2.107, "hole_barrier_ev": 3.115, "percent_with_a_gap": 90.0}, "partly_crystallised": false, "strongest_bragg_peak_of_the_cations": 0.169, "mean_atom_of_the_channel_faces": {"bonds_to_insulator_anions": 2.188, "bonds_to_insulator_cations": 0.375, "bonds_along_the_face": 0.0, "share_with_under_four_bonds": 0.0}, "largest_force_left_ev_angstrom": 0.241, "quench_ps": 14.1, "structure_from_learned_potential": {"lattice_angstrom": [[11.782, 0.0, 0.0], [0.0, 11.782, 0.0], [0.0, 0.0, 33.682]], "sites_fractional": [["Ga", 0.0024, 0.0181, 0.4396], ["In", 0.2238, 0.2107, 0.429], ["Ga", 0.0275, 0.4961, 0.4401], ["In", 0.2747, 0.7897, 0.4384], ["Ga", 0.5084, 0.9973, 0.4308], ["In", 0.7118, 0.2244, 0.4447], ["Ga", 0.5243, 0.5207, 0.4343], ["In", 0.7392, 0.7443, 0.4564], ["As", 0.1169, 0.3712, 0.3904], ["As", 0.3888, 0.1217, 0.3884], ["As", 0.1136, 0.8832, 0.3963], ["As", 0.387, 0.6368, 0.3952], ["As", 0.6154, 0.3705, 0.3932], ["As", 0.8723, 0.1305, 0.3954], ["As", 0.629, 0.862, 0.3951], ["As", 0.8943, 0.6357, 0.4039], ["Ga", 0.9928, 0.2473, 0.3497], ["In", 0.2477, 0.9971, 0.3484], ["Ga", 0.9989, 0.7517, 0.3529], ["In", 0.2549, 0.5048, 0.3505], ["Ga", 0.5003, 0.2546, 0.3482], ["In", 0.7495, 0.9979, 0.3506], ["Ga", 0.505, 0.7537, 0.3499], ["In", 0.7589, 0.5063, 0.354], ["As", 0.1151, 0.125, 0.3061], ["As", 0.385, 0.375, 0.3061], ["As", 0.1151, 0.625, 0.3061], ["As", 0.385, 0.875, 0.3061], ["As", 0.6151, 0.125, 0.3061], ["As", 0.885, 0.375, 0.3061], ["As", 0.6151, 0.625, 0.3061], ["As", 0.885, 0.875, 0.3061], ["Ga", 0.0, 0.0, 0.2623], ["In", 0.25, 0.25, 0.2623], ["Ga", 0.0, 0.5, 0.2623], ["In", 0.25, 0.75, 0.2623], ["Ga", 0.5, 0.0, 0.2623], ["In", 0.75, 0.25, 0.2623], ["Ga", 0.5, 0.5, 0.2623], ["In", 0.75, 0.75, 0.2623], ["As", 0.1151, 0.375, 0.2186], ["As", 0.385, 0.125, 0.2186], ["As", 0.1151, 0.875, 0.2186], ["As", 0.385, 0.625, 0.2186], ["As", 0.6151, 0.375, 0.2186], ["As", 0.885, 0.125, 0.2186], ["As", 0.6151, 0.875, 0.2186], ["As", 0.885, 0.625, 0.2186], ["Ga", 0.0, 0.25, 0.1749], ["In", 0.25, 0.0, 0.1749], ["Ga", 0.0, 0.75, 0.1749], ["In", 0.25, 0.5, 0.1749], ["Ga", 0.5, 0.25, 0.1749], ["In", 0.75, 0.0, 0.1749], ["Ga", 0.5, 0.75, 0.1749], ["In", 0.75, 0.5, 0.1749], ["As", 0.1151, 0.125, 0.1312], ["As", 0.385, 0.375, 0.1312], ["As", 0.1151, 0.625, 0.1312], ["As", 0.385, 0.875, 0.1312], ["As", 0.6151, 0.125, 0.1312], ["As", 0.885, 0.375, 0.1312], ["As", 0.6151, 0.625, 0.1312], ["As", 0.885, 0.875, 0.1312], ["Ga", 0.9966, 0.0023, 0.0883], ["In", 0.2563, 0.2469, 0.0874], ["Ga", 0.9935, 0.5088, 0.0883], ["In", 0.2506, 0.7561, 0.0854], ["Ga", 0.4964, 0.004, 0.0862], ["In", 0.7466, 0.2561, 0.087], ["Ga", 0.4952, 0.5056, 0.0859], ["In", 0.7523, 0.7508, 0.0859], ["As", 0.1385, 0.4085, 0.0511], ["As", 0.3718, 0.1137, 0.0414], ["As", 0.1176, 0.8941, 0.0425], ["As", 0.4003, 0.6486, 0.0405], ["As", 0.6095, 0.38, 0.0415], ["As", 0.8923, 0.1351, 0.0457], ["As", 0.6327, 0.8957, 0.044], ["As", 0.8813, 0.6239, 0.0396], ["Ga", 0.031, 0.2708, 0.0167], ["In", 0.2018, 0.0336, 0.987], ["Ga", 0.0091, 0.7591, 0.0028], ["In", 0.2409, 0.5519, 0.0004], ["Ga", 0.4924, 0.2435, 0.0023], ["In", 0.7289, 0.0544, 0.9983], ["Ga", 0.5322, 0.7817, 0.995], ["In", 0.7171, 0.5246, 0.9955], ["Mg", 0.4703, 0.596, 0.522], ["O", 0.9957, 0.5574, 0.9189], ["O", 0.5332, 0.6336, 0.8156], ["O", 0.2802, 0.2488, 0.5638], ["Mg", 0.6038, 0.6906, 0.7655], ["Mg", 0.1275, 0.5963, 0.8276], ["Mg", 0.529, 0.7546, 0.6498], ["O", 0.6914, 0.2521, 0.7704], ["O", 0.8333, 0.6683, 0.6007], ["O", 0.9088, 0.1519, 0.7616], ["O", 0.1935, 0.2939, 0.772], ["O", 0.163, 0.9598, 0.6425], ["Ge", 0.9123, 0.1081, 0.812], ["O", 0.0468, 0.8411, 0.5734], ["O", 0.6147, 0.6593, 0.977], ["Mg", 0.3993, 0.5261, 0.7329], ["O", 0.2951, 0.5466, 0.8552], ["Mg", 0.1962, 0.9285, 0.5831], ["Mg", 0.6541, 0.2247, 0.8276], ["Mg", 0.5545, 0.7645, 0.8457], ["Mg", 0.052, 0.3052, 0.864], ["O", 0.9861, 0.4558, 0.6234], ["Mg", 0.4154, 0.483, 0.6476], ["Mg", 0.9732, 0.9866, 0.746], ["O", 0.8514, 0.9971, 0.5602], ["Mg", 0.3412, 0.9409, 0.6516], ["Mg", 0.8807, 0.7546, 0.7126], ["O", 0.8573, 0.4408, 0.7683], ["O", 0.789, 0.6604, 0.5206], ["O", 0.4175, 0.3037, 0.9596], ["O", 0.1344, 0.0494, 0.7503], ["Mg", 0.7564, 0.7922, 0.6296], ["Mg", 0.4225, 0.8287, 0.7276], ["Mg", 0.1865, 0.6296, 0.5179], ["O", 0.8096, 0.057, 0.9412], ["O", 0.5041, 0.9111, 0.6777], ["O", 0.5915, 0.097, 0.4633], ["Mg", 0.013, 0.8723, 0.847], ["O", 0.9232, 0.4273, 0.4739], ["Mg", 0.2561, 0.3001, 0.9448], ["O", 0.1991, 0.232, 0.6808], ["O", 0.4188, 0.3226, 0.8514], ["Mg", 0.2305, 0.377, 0.7197], ["Mg", 0.9799, 0.4586, 0.5291], ["O", 0.4336, 0.3415, 0.6149], ["O", 0.9463, 0.9515, 0.4841], ["Mg", 0.6438, 0.8788, 0.7102], ["O", 0.6425, 0.4684, 0.733], ["Ge", 0.4203, 0.1704, 0.8515], ["O", 0.5831, 0.5042, 0.5543], ["O", 0.2818, 0.8309, 0.6971], ["O", 0.3995, 0.6492, 0.6389], ["Mg", 0.9352, 0.6048, 0.641], ["O", 0.5638, 0.8686, 0.7611], ["O", 0.04, 0.2262, 0.6179], ["O", 0.0401, 0.1596, 0.8317], ["Mg", 0.9668, 0.2468, 0.4876], ["O", 0.0518, 0.3707, 0.7155], ["Mg", 0.7465, 0.1434, 0.7326], ["Mg", 0.9384, 0.7131, 0.5564], ["O", 0.4111, 0.8563, 0.846], ["O", 0.9201, 0.9548, 0.8035], ["Mg", 0.1021, 0.1124, 0.6512], ["Mg", 0.7956, 0.0008, 0.5022], ["O", 0.5803, 0.7711, 0.9003], ["O", 0.5832, 0.1327, 0.9774], ["O", 0.8949, 0.8371, 0.6588], ["O", 0.5237, 0.1197, 0.8184], ["O", 0.6686, 0.8821, 0.8327], ["O", 0.7285, 0.017, 0.6376], ["O", 0.8146, 0.1704, 0.4953], ["Mg", 0.7341, 0.8488, 0.8846], ["Mg", 0.9071, 0.4267, 0.9373], ["O", 0.0813, 0.1445, 0.4593], ["Mg", 0.5488, 0.1072, 0.5191], ["Mg", 0.4979, 0.9248, 0.5792], ["O", 0.496, 0.5044, 0.9002], ["O", 0.6293, 0.1898, 0.6926], ["Mg", 0.9506, 0.4955, 0.7221], ["Mg", 0.4561, 0.0482, 0.9465], ["O", 0.347, 0.8647, 0.5974], ["Mg", 0.0959, 0.3552, 0.652], ["O", 0.6809, 0.3569, 0.486], ["Mg", 0.585, 0.3842, 0.5973], ["O", 0.9216, 0.8512, 0.9699], ["O", 0.1704, 0.9205, 0.8522], ["O", 0.4697, 0.6719, 0.7322], ["O", 0.0544, 0.593, 0.5507], ["O", 0.795, 0.7023, 0.8997], ["O", 0.3945, 0.9175, 0.4557], ["O", 0.0169, 0.3016, 0.5393], ["Mg", 0.1937, 0.0692, 0.8891], ["Mg", 0.7662, 0.8805, 0.7857], ["O", 0.2369, 0.5673, 0.7178], ["Mg", 0.5125, 0.3133, 0.9092], ["Mg", 0.7467, 0.2817, 0.5343], ["Mg", 0.4185, 0.8193, 0.9102], ["Mg", 0.1187, 0.55, 0.6036], ["O", 0.0308, 0.5782, 0.7719], ["O", 0.7502, 0.4884, 0.9345], ["Mg", 0.1197, 0.2092, 0.5687], ["Mg", 0.3527, 0.2516, 0.6593], ["O", 0.0263, 0.7038, 0.8593], ["Mg", 0.7877, 0.1829, 0.8982], ["Mg", 0.6519, 0.7783, 0.5409], ["Mg", 0.7605, 0.4131, 0.8729], ["Ge", 0.7153, 0.3969, 0.7714], ["O", 0.2262, 0.7212, 0.8005], ["O", 0.0503, 0.0414, 0.9348], ["Mg", 0.3819, 0.8724, 0.5105], ["Mg", 0.0583, 0.4004, 0.7783], ["O", 0.4174, 0.1032, 0.6355], ["Mg", 0.4272, 0.1913, 0.5841], ["O", 0.1485, 0.054, 0.5482], ["Mg", 0.5048, 0.4678, 0.8296], ["O", 0.4029, 0.3851, 0.6972], ["Mg", 0.0073, 0.9692, 0.5383], ["O", 0.6952, 0.8711, 0.4957], ["Mg", 0.9197, 0.3228, 0.5926], ["O", 0.2305, 0.4501, 0.6294], ["Mg", 0.2833, 0.4202, 0.4814], ["Mg", 0.5764, 0.348, 0.6944], ["O", 0.152, 0.519, 0.4746], ["Mg", 0.5313, 0.9577, 0.8097], ["O", 0.8955, 0.9124, 0.8866], ["Mg", 0.6472, 0.6304, 0.9202], ["Mg", 0.2763, 0.386, 0.819], ["O", 0.7817, 0.7211, 0.7667], ["O", 0.8572, 0.5355, 0.8481], ["O", 0.3822, 0.4755, 0.7868], ["Mg", 0.8585, 0.9912, 0.6728], ["Mg", 0.0433, 0.8297, 0.6325], ["O", 0.9903, 0.0699, 0.6911], ["O", 0.2852, 0.1226, 0.8406], ["Ge", 0.913, 0.6293, 0.8834], ["Mg", 0.5413, 0.3824, 0.5125], ["Ge", 0.9268, 0.9587, 0.9343], ["O", 0.6081, 0.4634, 0.65], ["Mg", 0.0721, 0.1949, 0.7252], ["O", 0.0332, 0.8226, 0.7307], ["Mg", 0.2514, 0.6721, 0.671], ["Mg", 0.1395, 0.6892, 0.7479], ["Mg", 0.3761, 0.7033, 0.5839], ["O", 0.673, 0.737, 0.6796], ["O", 0.4387, 0.4781, 0.4805], ["O", 0.9481, 0.3174, 0.9751], ["Mg", 0.1436, 0.6362, 0.9243], ["O", 0.3127, 0.6901, 0.918], ["O", 0.2969, 0.2583, 0.4817], ["O", 0.7947, 0.1368, 0.8412], ["O", 0.6117, 0.8052, 0.5993], ["O", 0.4697, 0.1432, 0.8991], ["O", 0.2551, 0.4838, 0.9388], ["O", 0.622, 0.0351, 0.5652], ["O", 0.8224, 0.4264, 0.5521], ["O", 0.2525, 0.7699, 0.499], ["O", 0.6629, 0.4146, 0.8206], ["Mg", 0.7665, 0.4995, 0.4892], ["O", 0.2916, 0.0276, 0.9359], ["Ge", 0.2753, 0.8795, 0.8148], ["O", 0.7802, 0.967, 0.7277], ["O", 0.5548, 0.2565, 0.5488], ["Mg", 0.2778, 0.1328, 0.5203], ["Ge", 0.3543, 0.5523, 0.9032], ["Mg", 0.7436, 0.5626, 0.5682], ["O", 0.8629, 0.5958, 0.6919], ["Mg", 0.8724, 0.5963, 0.7932], ["O", 0.111, 0.4277, 0.832], ["O", 0.0986, 0.6753, 0.6418], ["Mg", 0.0276, 0.2107, 0.9384], ["O", 0.4802, 0.7571, 0.5367], ["Mg", 0.3676, 0.633, 0.8055], ["Mg", 0.1526, 0.9282, 0.7086], ["O", 0.6621, 0.2831, 0.8853], ["O", 0.7772, 0.2179, 0.5886], ["Mg", 0.3075, 0.4037, 0.5811], ["Mg", 0.6963, 0.569, 0.6855], ["Ge", 0.7514, 0.0703, 0.5889], ["O", 0.3164, 0.5609, 0.5518], ["O", 0.4085, 0.0305, 0.5364], ["O", 0.4661, 0.883, 0.9619], ["O", 0.6368, 0.5948, 0.4629], ["Mg", 0.5679, 0.0694, 0.6602], ["O", 0.1236, 0.674, 0.9798], ["O", 0.156, 0.2419, 0.9034], ["Mg", 0.1814, 0.1378, 0.7958], ["O", 0.1497, 0.2072, 0.9853], ["O", 0.9082, 0.3045, 0.8959]]}, "structure_after_r2scan": {"lattice_angstrom": [[11.782, 0.0, 0.0], [0.0, 11.782, 0.0], [0.0, 0.0, 33.682]], "sites_fractional": [["Ga", 0.0006, 0.0072, 0.4404], ["In", 0.2189, 0.2084, 0.4325], ["Ga", 0.025, 0.479, 0.4398], ["In", 0.2677, 0.773, 0.4395], ["Ga", 0.4988, 0.9794, 0.4305], ["In", 0.7043, 0.204, 0.4446], ["Ga", 0.5192, 0.5095, 0.4312], ["In", 0.7512, 0.7167, 0.4607], ["As", 0.1148, 0.36, 0.3892], ["As", 0.3847, 0.1183, 0.3912], ["As", 0.1118, 0.8754, 0.3963], ["As", 0.3849, 0.6313, 0.3937], ["As", 0.6135, 0.3583, 0.3915], ["As", 0.8718, 0.1226, 0.3949], ["As", 0.6289, 0.851, 0.3965], ["As", 0.8958, 0.6252, 0.4028], ["Ga", 0.9892, 0.2418, 0.3494], ["In", 0.2454, 0.9947, 0.3498], ["Ga", 0.9973, 0.7475, 0.3527], ["In", 0.2506, 0.4995, 0.3511], ["Ga", 0.495, 0.2465, 0.3481], ["In", 0.7431, 0.9912, 0.3515], ["Ga", 0.5035, 0.7519, 0.3502], ["In", 0.7554, 0.5016, 0.3547], ["As", 0.1151, 0.125, 0.3061], ["As", 0.385, 0.375, 0.3061], ["As", 0.1151, 0.625, 0.3061], ["As", 0.385, 0.875, 0.3061], ["As", 0.6151, 0.125, 0.3061], ["As", 0.885, 0.375, 0.3061], ["As", 0.6151, 0.625, 0.3061], ["As", 0.885, 0.875, 0.3061], ["Ga", 0.0, 0.0, 0.2623], ["In", 0.25, 0.25, 0.2623], ["Ga", 0.0, 0.5, 0.2623], ["In", 0.25, 0.75, 0.2623], ["Ga", 0.5, 0.0, 0.2623], ["In", 0.75, 0.25, 0.2623], ["Ga", 0.5, 0.5, 0.2623], ["In", 0.75, 0.75, 0.2623], ["As", 0.1151, 0.375, 0.2186], ["As", 0.385, 0.125, 0.2186], ["As", 0.1151, 0.875, 0.2186], ["As", 0.385, 0.625, 0.2186], ["As", 0.6151, 0.375, 0.2186], ["As", 0.885, 0.125, 0.2186], ["As", 0.6151, 0.875, 0.2186], ["As", 0.885, 0.625, 0.2186], ["Ga", 0.0, 0.25, 0.1749], ["In", 0.25, 0.0, 0.1749], ["Ga", 0.0, 0.75, 0.1749], ["In", 0.25, 0.5, 0.1749], ["Ga", 0.5, 0.25, 0.1749], ["In", 0.75, 0.0, 0.1749], ["Ga", 0.5, 0.75, 0.1749], ["In", 0.75, 0.5, 0.1749], ["As", 0.1151, 0.125, 0.1312], ["As", 0.385, 0.375, 0.1312], ["As", 0.1151, 0.625, 0.1312], ["As", 0.385, 0.875, 0.1312], ["As", 0.6151, 0.125, 0.1312], ["As", 0.885, 0.375, 0.1312], ["As", 0.6151, 0.625, 0.1312], ["As", 0.885, 0.875, 0.1312], ["Ga", 0.996, 0.9998, 0.0876], ["In", 0.2555, 0.2473, 0.0874], ["Ga", 0.9974, 0.5046, 0.0878], ["In", 0.2508, 0.7539, 0.0857], ["Ga", 0.4969, 0.0019, 0.0871], ["In", 0.7486, 0.2526, 0.087], ["Ga", 0.4961, 0.5024, 0.086], ["In", 0.7557, 0.7472, 0.0856], ["As", 0.1416, 0.4068, 0.0491], ["As", 0.3655, 0.1038, 0.0429], ["As", 0.1103, 0.8799, 0.0421], ["As", 0.3985, 0.6431, 0.0408], ["As", 0.6034, 0.3683, 0.0418], ["As", 0.8889, 0.1298, 0.0441], ["As", 0.631, 0.8921, 0.0452], ["As", 0.8814, 0.6147, 0.039], ["Ga", 0.0274, 0.2691, 0.0167], ["In", 0.1937, 0.0224, 0.9896], ["Ga", 0.0069, 0.744, 0.9994], ["In", 0.2431, 0.552, 0.9967], ["Ga", 0.4856, 0.2288, 0.0034], ["In", 0.7221, 0.0463, 0.9976], ["Ga", 0.5306, 0.7702, 0.9987], ["In", 0.7169, 0.5085, 0.9973], ["Mg", 0.4439, 0.5802, 0.5218], ["O", 0.9865, 0.5335, 0.9089], ["O", 0.5147, 0.6025, 0.8134], ["O", 0.2585, 0.2338, 0.5692], ["Mg", 0.5881, 0.6519, 0.7627], ["Mg", 0.1105, 0.566, 0.8224], ["Mg", 0.5126, 0.7088, 0.6624], ["O", 0.6835, 0.2266, 0.772], ["O", 0.81, 0.6516, 0.5948], ["O", 0.8989, 0.1264, 0.7621], ["O", 0.1727, 0.2558, 0.7679], ["O", 0.1447, 0.9235, 0.6448], ["Ge", 0.8998, 0.0823, 0.8124], ["O", 0.0311, 0.8184, 0.572], ["O", 0.6235, 0.6535, 0.9808], ["Mg", 0.3732, 0.5058, 0.7353], ["O", 0.2449, 0.5679, 0.867], ["Mg", 0.1748, 0.9072, 0.5838], ["Mg", 0.6404, 0.1976, 0.8286], ["Mg", 0.5566, 0.7284, 0.8439], ["Mg", 0.0463, 0.2757, 0.8635], ["O", 0.962, 0.4271, 0.6229], ["Mg", 0.4218, 0.4664, 0.6499], ["Mg", 0.9546, 0.9591, 0.7455], ["O", 0.834, 0.9707, 0.5594], ["Mg", 0.3084, 0.8662, 0.6555], ["Mg", 0.8528, 0.7279, 0.7093], ["O", 0.85, 0.4162, 0.7697], ["O", 0.8197, 0.5997, 0.5105], ["O", 0.409, 0.2888, 0.9611], ["O", 0.12, 0.0133, 0.7497], ["Mg", 0.7305, 0.7652, 0.6294], ["Mg", 0.3972, 0.784, 0.7287], ["Mg", 0.1688, 0.6119, 0.5171], ["O", 0.8005, 0.0398, 0.9405], ["O", 0.4706, 0.8773, 0.6807], ["O", 0.5892, 0.0716, 0.4637], ["Mg", 0.9946, 0.8464, 0.8445], ["O", 0.9212, 0.3982, 0.4712], ["Mg", 0.2476, 0.2783, 0.9464], ["O", 0.1872, 0.2054, 0.6771], ["O", 0.3934, 0.2829, 0.8353], ["Mg", 0.212, 0.3483, 0.7155], ["Mg", 0.9381, 0.4441, 0.5309], ["O", 0.4268, 0.3394, 0.6116], ["O", 0.938, 0.9357, 0.4827], ["Mg", 0.6178, 0.8564, 0.7128], ["O", 0.6312, 0.4436, 0.7363], ["Ge", 0.403, 0.1393, 0.8485], ["O", 0.5634, 0.4961, 0.5521], ["O", 0.2474, 0.7803, 0.7034], ["O", 0.38, 0.6282, 0.6379], ["Mg", 0.9032, 0.5756, 0.6371], ["O", 0.5316, 0.8267, 0.7618], ["O", 0.013, 0.1967, 0.6195], ["O", 0.0304, 0.1283, 0.8316], ["Mg", 0.9562, 0.2302, 0.4886], ["O", 0.0329, 0.3399, 0.7132], ["Mg", 0.7369, 0.12, 0.7337], ["Mg", 0.9263, 0.6903, 0.553], ["O", 0.3944, 0.8059, 0.8448], ["O", 0.9051, 0.9296, 0.8026], ["Mg", 0.085, 0.0825, 0.6506], ["Mg", 0.7849, 0.98, 0.5002], ["O", 0.5834, 0.7483, 0.8984], ["O", 0.5757, 0.1233, 0.9753], ["O", 0.8724, 0.8123, 0.6563], ["O", 0.5144, 0.0826, 0.8198], ["O", 0.6586, 0.8551, 0.8302], ["O", 0.7036, 0.9849, 0.6364], ["O", 0.8044, 0.1493, 0.4948], ["Mg", 0.7309, 0.8399, 0.8819], ["Mg", 0.8968, 0.4083, 0.9329], ["O", 0.0786, 0.1317, 0.4615], ["Mg", 0.5312, 0.0861, 0.5173], ["Mg", 0.4485, 0.9655, 0.5888], ["O", 0.4598, 0.4483, 0.8894], ["O", 0.6189, 0.166, 0.6947], ["Mg", 0.9427, 0.4746, 0.7202], ["Mg", 0.4474, 0.0312, 0.9468], ["O", 0.3286, 0.8542, 0.5971], ["Mg", 0.0707, 0.3275, 0.6515], ["O", 0.6762, 0.3395, 0.4843], ["Mg", 0.589, 0.3843, 0.5971], ["O", 0.9152, 0.8363, 0.9684], ["O", 0.153, 0.8795, 0.8579], ["O", 0.4705, 0.6332, 0.7194], ["O", 0.0385, 0.567, 0.5495], ["O", 0.804, 0.7006, 0.9009], ["O", 0.3877, 0.9005, 0.4571], ["O", 0.9882, 0.2862, 0.5417], ["Mg", 0.1823, 0.0464, 0.8929], ["Mg", 0.7593, 0.8497, 0.7845], ["O", 0.2173, 0.5297, 0.7158], ["Mg", 0.5051, 0.2822, 0.9127], ["Mg", 0.728, 0.2567, 0.5344], ["Mg", 0.4283, 0.7832, 0.9151], ["Mg", 0.0879, 0.5196, 0.6018], ["O", 0.0235, 0.5501, 0.7683], ["O", 0.7406, 0.4791, 0.9333], ["Mg", 0.0954, 0.1947, 0.5707], ["Mg", 0.3395, 0.2346, 0.654], ["O", 0.9833, 0.6764, 0.8415], ["Mg", 0.7834, 0.1654, 0.8977], ["Mg", 0.6104, 0.8132, 0.5478], ["Mg", 0.717, 0.4079, 0.8741], ["Ge", 0.708, 0.3717, 0.7738], ["O", 0.2149, 0.7059, 0.7977], ["O", 0.0426, 0.0279, 0.9351], ["Mg", 0.3619, 0.8599, 0.5131], ["Mg", 0.0326, 0.3666, 0.7761], ["O", 0.4306, 0.0962, 0.6265], ["Mg", 0.4199, 0.2, 0.5797], ["O", 0.1282, 0.0381, 0.5507], ["Mg", 0.4806, 0.4336, 0.8259], ["O", 0.39, 0.3599, 0.6971], ["Mg", 0.9908, 0.9494, 0.5384], ["O", 0.7047, 0.8342, 0.5013], ["Mg", 0.8905, 0.2947, 0.5948], ["O", 0.2078, 0.4379, 0.6304], ["Mg", 0.2779, 0.4198, 0.4881], ["Mg", 0.5634, 0.3237, 0.6973], ["O", 0.1497, 0.5156, 0.4693], ["Mg", 0.5184, 0.9236, 0.8085], ["O", 0.8902, 0.9042, 0.8849], ["Mg", 0.6714, 0.6372, 0.9265], ["Mg", 0.2535, 0.3447, 0.81], ["O", 0.7635, 0.6912, 0.7655], ["O", 0.8164, 0.5192, 0.8472], ["O", 0.3428, 0.4721, 0.7914], ["Mg", 0.8373, 0.9643, 0.6722], ["Mg", 0.0192, 0.7987, 0.6308], ["O", 0.9727, 0.0403, 0.6911], ["O", 0.2723, 0.074, 0.8396], ["Ge", 0.8953, 0.6092, 0.8776], ["Mg", 0.5364, 0.3731, 0.5105], ["Ge", 0.9201, 0.9448, 0.9336], ["O", 0.5952, 0.4463, 0.6531], ["Mg", 0.0603, 0.1654, 0.7249], ["O", 0.004, 0.7949, 0.7297], ["Mg", 0.2208, 0.6052, 0.6637], ["Mg", 0.1291, 0.6685, 0.7421], ["Mg", 0.4206, 0.7165, 0.59], ["O", 0.668, 0.7174, 0.6837], ["O", 0.4379, 0.4681, 0.4763], ["O", 0.9465, 0.3162, 0.9747], ["Mg", 0.1353, 0.5946, 0.9193], ["O", 0.3448, 0.6492, 0.9318], ["O", 0.284, 0.2543, 0.4862], ["O", 0.7832, 0.1132, 0.8416], ["O", 0.5754, 0.7697, 0.6052], ["O", 0.447, 0.1289, 0.8977], ["O", 0.2386, 0.4561, 0.9395], ["O", 0.6037, 0.9899, 0.5612], ["O", 0.7833, 0.3965, 0.5618], ["O", 0.235, 0.7562, 0.4993], ["O", 0.6406, 0.3861, 0.8207], ["Mg", 0.767, 0.4723, 0.4735], ["O", 0.2834, 0.009, 0.9388], ["Ge", 0.2556, 0.8466, 0.821], ["O", 0.7577, 0.9428, 0.7287], ["O", 0.5462, 0.2361, 0.5432], ["Mg", 0.2551, 0.1242, 0.5231], ["Ge", 0.3408, 0.5214, 0.9056], ["Mg", 0.7244, 0.5509, 0.5579], ["O", 0.8462, 0.5673, 0.6903], ["Mg", 0.8687, 0.5812, 0.793], ["O", 0.0992, 0.3962, 0.8284], ["O", 0.0686, 0.644, 0.6399], ["Mg", 0.0201, 0.1983, 0.939], ["O", 0.4638, 0.7411, 0.5338], ["Mg", 0.3471, 0.6208, 0.8188], ["Mg", 0.1247, 0.8943, 0.7072], ["O", 0.6515, 0.2606, 0.8867], ["O", 0.7504, 0.1833, 0.5882], ["Mg", 0.2896, 0.3941, 0.5819], ["Mg", 0.6825, 0.5437, 0.6897], ["Ge", 0.73, 0.0375, 0.5877], ["O", 0.2945, 0.5103, 0.5394], ["O", 0.3869, 0.0235, 0.5361], ["O", 0.4744, 0.8685, 0.9615], ["O", 0.6462, 0.575, 0.453], ["Mg", 0.5555, 0.0512, 0.6615], ["O", 0.1158, 0.659, 0.9727], ["O", 0.1539, 0.219, 0.9029], ["Mg", 0.1667, 0.1015, 0.795], ["O", 0.1409, 0.1947, 0.9856], ["O", 0.9097, 0.2738, 0.8976]]}, "definitions": "The barrier for holes is the channel's valence edge less the insulator's, and that for electrons is the insulator's conduction edge less the channel's. By our own rule, the glass's valence edge passes over one filled level for every 20 anions, which in oxides usually puts it 0.2 to 0.7 eV under the highest, and with nitrogen can put it further. Its conduction edge passes over up to as many empty levels that are spread over fewer than ten atoms.", "run_times": ["r²SCAN and HSE06 on the channel's crystal in our DFT code (8 atoms): 279 s on 16 vCPUs (AMD EPYC).", "melt, quench and vibrations of the glass with PET-MAD, 6 runs (128 atoms): 1,660 to 3,538 s each on 4 vCPUs (AMD EPYC, Intel Xeon).", "r²SCAN relaxation of the glass in our DFT code, 6 runs (128 atoms): 88 to 801 s each on 16 vCPUs (AMD EPYC, Intel Xeon).", "levels of the glass in our DFT code, once with HSE06 and twice with dielectric-dependent PBE0, 6 runs (128 atoms): 299 to 597 s each on 16 vCPUs (AMD EPYC, Intel Xeon).", "melt and quench of the insulator on the channel with PET-MAD, 10 runs (276 atoms): 666 to 2,208 s each on 16 vCPUs (AMD EPYC, Intel Xeon).", "r²SCAN relaxation of the stack in our DFT code, 10 runs (276 atoms): 274 to 683 s each on 16 vCPUs (AMD EPYC, Intel Xeon)."]}